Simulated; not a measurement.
{"material": "amorphous SiO₂/largely crystalline HfO₂ with an oxide layer of 75% La and 25% Tl", "family": "dipole layers between amorphous silica and largely crystalline hafnia", "design": {"dopant": "Tl", "codopant": "La", "share": 75}, "added_cations_1e14_per_cm2": {"La": 5.44, "Tl": 1.81}, "method": "Learned potentials made this structure. NEP89 quenched the two films, and PET-MAD relaxed them, and then, with every mass set to 25 u, melted the middle of the stack at 5000 K, held it at 3200 K for 4.5 ps, cooled it to 1400 K in 9 ps and then to 100 K, and relaxed it. r²SCAN at 500 eV (PAW, Γ point, dipole correction) then relaxed it for up to 12 steps, towards 0.12 eV/Å. Atoms tagged 0 stayed where the potentials put them, and those tagged 2 moved as one body. The undoped stacks' and crystalline oxides' values were calculated beforehand in the DFT code, with the same PAW files. A threshold shift is the vacuum step of a blank, which is the same stack with a layer of HfO₂, less this stack's.", "check_against_measurements": "This method missed its check: for six elements, differences between mean shifts were 0.32 V off, where 0.25 was allowed and predicting no change gives 0.44. That supports a large change's direction, and not its size. The other quantities are unchecked. No measured shift was compared for Tl.", "limits": "There is no silicon channel, gate metal or fixed charge, and the layer was put at the interface by hand. The potentials have no explicit long-range electrostatics. PET-MAD's energies favour large dipoles more than r²SCAN's do, so it probably exaggerates differences between layers. The slab's free faces can set its gap. The melt's height is fixed by an assumed volume for each oxide, which the added thickness mostly repeats.", "note": "This is one small glass. Its step scatters from glass to glass by 0.6 to 1.2 V, depending on the layer, so only the mean of many is a prediction. A state's shares are as the DFT code divides it among the atoms, and another division would give other shares.", "zero_of_the_shifts": "The blank only adds HfO₂ to HfO₂, which should shift nothing, yet its vacuum step lies 0.26 ± 0.05 V from that of the stack with no layer, for an unknown cause. So the zero of these shifts is unsure by about that much, and those from the blank were mostly more negative than the measured ones.", "threshold_shift_of_all_cells_V": {"mean": -0.825, "standard_error": 0.069, "cells": 127, "mean_from_the_stack_with_no_layer": -0.556}, "r2SCAN": {"vacuum_step_hafnia_less_silica_eV": -1.146, "slab_gap_eV": 3.807, "highest_filled_state_shares": {"Si": 0.0, "O": 0.91, "Hf": 0.02, "La": 0.05, "Tl": 0.02}, "lowest_empty_state_shares": {"Si": 0.01, "O": 0.32, "Hf": 0.03, "La": 0.14, "Tl": 0.49}, "threshold_shift_V": -0.875, "largest_force_left_eV_per_angstrom": 0.117, "dopants": {"La": {"effective_coordination_number": 5.49, "oxygen_bond_angstrom": 2.411, "share_of_its_oxygens_on_Si": 0.2, "share_of_its_oxygens_on_Hf": 0.8}, "Tl": {"effective_coordination_number": 3.42, "oxygen_bond_angstrom": 2.68, "share_of_its_oxygens_on_Si": 0.67, "share_of_its_oxygens_on_Hf": 0.78}}, "Si_O_Si_bridges": 43, "oxygens_on_one_Si": 10, "O_O_bonds": 0}, "structure_from_the_learned_potentials": {"cell_angstrom": [10.5, 10.5, 29.0], "elements": "Si O O Si O O Si O O O O O O O O O O O Si Si O Si O O O O Si Si O O Si O O Si Si O Si O Si Si O O O O Si Si O O O O O O O Si Si O O O Si Si Si O O Si O O O Si O O O Si O Hf Hf O Hf O O O Hf O O Hf O O O O O O Hf Hf Hf O O O O Hf O Hf Hf O O Hf Hf O O Hf O Hf Hf O Hf O Hf O Hf O O O O O Hf O O Hf O O O Hf O O O O O O O O O O O Hf O Hf O O La O O O O La La O La La O Tl O Tl La O", "tags": "110110010111001001101111011001000100010100000111100100100011011010001010111222122112212221121211222211121221122221121111221122121121211221221112111111111111111111", "positions_angstrom": [[5.033, 9.385, 10.781], [6.371, 9.051, 9.928], [6.627, 9.704, 5.17], [9.171, 2.19, 11.65], [7.841, 7.031, 9.538], [6.718, 4.893, 7.364], [4.509, 2.993, 8.077], [5.9, 2.914, 8.886], [7.6, 8.615, 7.462], [5.24, 5.322, 18.012], [3.997, 5.662, 12.041], [8.998, 9.352, 9.572], [5.556, 5.339, 5.026], [1.045, 4.351, 5.687], [3.989, 9.915, 9.678], [8.348, 3.036, 8.027], [1.243, 9.675, 5.301], [7.603, 4.566, 9.967], [0.585, 6.172, 10.615], [0.204, 8.68, 6.077], [4.218, 8.205, 11.552], [6.118, 1.503, 12.154], [2.181, 0.273, 12.448], [1.742, 6.808, 11.563], [4.457, 6.346, 7.146], [7.695, 1.508, 11.664], [3.37, 6.825, 11.192], [7.862, 9.688, 6.247], [9.864, 2.401, 5.99], [7.233, 5.94, 12.076], [4.021, 10.445, 8.186], [7.293, 3.114, 5.579], [2.915, 6.08, 5.053], [0.703, 3.153, 9.649], [3.371, 5.82, 8.209], [4.822, 3.277, 6.497], [7.117, 3.914, 8.607], [0.256, 7.345, 9.576], [1.555, 5.878, 5.943], [8.002, 5.939, 10.676], [3.652, 4.265, 8.626], [3.831, 10.454, 5.066], [1.917, 5.953, 7.524], [3.85, 1.557, 8.276], [6.113, 4.17, 6.025], [1.212, 0.656, 11.243], [9.71, 2.811, 10.235], [9.904, 5.072, 15.129], [5.328, 2.746, 11.57], [1.891, 1.73, 5.919], [5.171, 9.845, 7.205], [1.616, 2.011, 10.384], [8.015, 0.734, 6.735], [0.844, 2.901, 6.424], [9.91, 6.692, 15.428], [9.223, 9.119, 5.569], [2.683, 10.059, 7.351], [0.941, 3.118, 8.037], [0.048, 8.927, 9.268], [7.659, 8.57, 9.087], [2.395, 0.167, 5.864], [1.029, 4.709, 10.078], [5.436, 0.006, 11.884], [8.362, 2.306, 6.556], [0.952, 9.919, 10.17], [4.749, 7.971, 5.147], [0.517, 7.113, 5.686], [4.431, 6.442, 5.532], [9.58, 5.894, 11.296], [0.293, 8.938, 7.684], [10.24, 0.986, 11.97], [5.069, 9.499, 5.606], [5.489, 8.761, 18.07], [8.817, 3.741, 18.495], [6.358, 8.77, 19.86], [3.716, 9.03, 22.154], [4.833, 7.281, 22.443], [6.198, 0.278, 23.915], [10.159, 5.406, 18.388], [3.714, 5.535, 22.154], [4.831, 0.28, 22.44], [6.221, 7.14, 15.726], [9.362, 7.173, 13.95], [7.497, 9.024, 23.544], [3.716, 2.032, 22.152], [7.676, 7.183, 20.157], [8.966, 5.527, 22.155], [6.242, 2.024, 21.957], [8.641, 0.274, 23.966], [7.684, 5.673, 18.208], [9.064, 7.186, 18.672], [2.248, 9.028, 23.548], [1.119, 5.33, 19.745], [3.392, 3.782, 23.967], [8.892, 7.299, 16.546], [2.1, 0.536, 19.339], [8.641, 3.773, 23.964], [4.83, 3.783, 22.44], [8.646, 7.276, 23.972], [7.493, 2.023, 23.541], [6.207, 2.161, 19.8], [7.242, 4.843, 14.437], [5.129, 4.057, 15.696], [2.245, 2.03, 23.543], [1.98, 7.75, 17.266], [0.949, 3.781, 23.916], [8.967, 9.024, 22.154], [1.178, 9.223, 19.91], [5.02, 3.817, 20.328], [10.085, 7.276, 22.446], [10.081, 3.776, 22.441], [0.996, 9.019, 21.963], [7.496, 5.525, 23.544], [3.321, 1.594, 15.951], [6.794, 8.831, 16.522], [3.397, 7.283, 23.974], [0.957, 2.094, 19.842], [0.277, 8.668, 18.109], [5.134, 2.113, 18.094], [7.903, 3.596, 16.724], [6.244, 9.022, 21.959], [6.204, 7.276, 23.917], [8.772, 5.267, 13.369], [5.447, 0.214, 20.199], [6.199, 3.779, 23.915], [2.245, 5.531, 23.546], [2.751, 8.533, 19.008], [0.992, 2.024, 21.959], [5.115, 7.248, 20.346], [6.582, 5.308, 16.398], [6.243, 5.526, 21.958], [7.821, 1.684, 18.654], [0.994, 5.524, 21.961], [7.49, 3.841, 19.976], [10.249, 0.26, 20.272], [3.391, 0.282, 23.965], [8.965, 2.023, 22.151], [10.246, 3.782, 20.346], [0.954, 7.275, 23.922], [0.95, 0.28, 23.916], [7.96, 8.998, 18.416], [6.23, 5.52, 19.792], [5.475, 10.172, 15.871], [10.081, 0.275, 22.441], [2.279, 5.931, 18.161], [3.444, 6.701, 9.561], [3.897, 0.002, 17.857], [9.238, 3.36, 12.784], [2.845, 9.138, 16.187], [8.11, 10.406, 15.978], [10.426, 2.391, 18.113], [5.317, 4.35, 13.163], [9.417, 0.252, 17.751], [0.906, 7.169, 15.694], [3.597, 3.841, 17.509], [3.669, 0.127, 14.349], [2.215, 3.613, 19.535], [10.335, 9.549, 13.996], [5.924, 1.664, 13.77], [0.133, 2.769, 15.179], [6.479, 1.855, 15.992], [0.082, 7.283, 20.243]]}, "structure_after_r2SCAN": {"cell_angstrom": [10.5, 10.5, 29.0], "elements": "Si O O Si O O Si O O O O O O O O O O O Si Si O Si O O O O Si Si O O Si O O Si Si O Si O Si Si O O O O Si Si O O O O O O O Si Si O O O Si Si Si O O Si O O O Si O O O Si O Hf Hf O Hf O O O Hf O O Hf O O O O O O Hf Hf Hf O O O O Hf O Hf Hf O O Hf Hf O O Hf O Hf Hf O Hf O Hf O Hf O O O O O Hf O O Hf O O O Hf O O O O O O O O O O O Hf O Hf O O La O O O O La La O La La O Tl O Tl La O", "tags": "110110010111001001101111011001000100010100000111100100100011011010001010111222122112212221121211222211121221122221121111221122121121211221221112111111111111111111", "positions_angstrom": [[5.088, 9.345, 10.754], [6.413, 8.982, 9.903], [6.627, 9.704, 5.17], [9.319, 2.112, 11.63], [7.931, 6.995, 9.521], [6.718, 4.893, 7.364], [4.509, 2.993, 8.077], [5.894, 2.925, 8.894], [7.6, 8.615, 7.462], [5.657, 5.005, 18.02], [4.131, 5.619, 12.042], [9.056, 9.313, 9.588], [5.556, 5.339, 5.026], [1.045, 4.351, 5.687], [4.035, 9.898, 9.671], [8.348, 3.036, 8.027], [1.243, 9.675, 5.301], [7.64, 4.552, 9.962], [0.689, 6.15, 10.605], [0.204, 8.68, 6.077], [4.287, 8.171, 11.544], [6.296, 1.408, 12.161], [2.393, 0.236, 12.4], [1.833, 6.738, 11.6], [4.457, 6.346, 7.146], [7.864, 1.388, 11.655], [3.458, 6.772, 11.212], [7.862, 9.688, 6.247], [9.864, 2.401, 5.99], [7.368, 5.913, 12.101], [4.021, 10.445, 8.186], [7.293, 3.114, 5.579], [2.915, 6.08, 5.053], [0.79, 3.124, 9.653], [3.371, 5.82, 8.209], [4.822, 3.277, 6.497], [7.117, 3.914, 8.607], [0.379, 7.35, 9.593], [1.555, 5.878, 5.943], [8.083, 5.911, 10.671], [3.652, 4.265, 8.626], [3.831, 10.454, 5.066], [1.917, 5.953, 7.524], [3.85, 1.557, 8.276], [6.113, 4.17, 6.025], [1.382, 0.63, 11.237], [9.8, 2.743, 10.202], [10.224, 4.987, 14.988], [5.558, 2.704, 11.624], [1.891, 1.73, 5.919], [5.171, 9.845, 7.205], [1.738, 2.006, 10.377], [8.015, 0.734, 6.735], [0.844, 2.901, 6.424], [10.218, 6.587, 15.356], [9.223, 9.119, 5.569], [2.683, 10.059, 7.351], [0.941, 3.118, 8.037], [0.118, 8.923, 9.279], [7.721, 8.534, 9.083], [2.395, 0.167, 5.864], [1.122, 4.682, 10.075], [5.545, -0.039, 11.834], [8.362, 2.306, 6.556], [1.049, 9.918, 10.144], [4.749, 7.971, 5.147], [0.517, 7.113, 5.686], [4.431, 6.442, 5.532], [9.676, 5.859, 11.252], [0.293, 8.938, 7.684], [10.414, 0.944, 11.968], [5.069, 9.499, 5.606], [5.91, 8.48, 18.065], [9.234, 3.437, 18.486], [6.784, 8.472, 19.853], [4.179, 8.719, 22.147], [5.297, 6.971, 22.436], [6.662, -0.032, 23.908], [10.56, 5.106, 18.371], [4.178, 5.225, 22.148], [5.294, -0.03, 22.433], [6.591, 6.867, 15.759], [9.552, 7.114, 13.944], [7.96, 8.714, 23.537], [4.179, 1.722, 22.146], [8.11, 6.883, 20.152], [9.43, 5.217, 22.148], [6.706, 1.714, 21.95], [9.104, -0.036, 23.958], [8.098, 5.375, 18.197], [9.471, 6.895, 18.667], [2.712, 8.718, 23.54], [1.537, 5.042, 19.709], [3.855, 3.472, 23.96], [9.229, 7.083, 16.552], [2.53, 0.238, 19.346], [9.104, 3.462, 23.957], [5.294, 3.473, 22.434], [9.109, 6.966, 23.964], [7.957, 1.713, 23.534], [6.638, 1.862, 19.79], [7.519, 4.654, 14.398], [5.5, 3.815, 15.686], [2.709, 1.72, 23.536], [2.353, 7.484, 17.209], [1.413, 3.47, 23.91], [9.431, 8.714, 22.147], [1.601, 8.922, 19.895], [5.464, 3.504, 20.326], [10.548, 6.966, 22.439], [10.544, 3.465, 22.434], [1.46, 8.709, 21.956], [7.959, 5.215, 23.537], [3.717, 1.348, 15.999], [7.187, 8.566, 16.511], [3.861, 6.972, 23.966], [1.388, 1.801, 19.838], [0.677, 8.379, 18.104], [5.568, 1.817, 18.081], [8.374, 3.336, 16.646], [6.708, 8.712, 21.952], [6.667, 6.966, 23.91], [8.982, 5.217, 13.318], [5.887, -0.088, 20.195], [6.663, 3.469, 23.908], [2.709, 5.221, 23.54], [3.146, 8.227, 18.954], [1.456, 1.714, 21.952], [5.548, 6.939, 20.334], [6.978, 5.043, 16.405], [6.707, 5.216, 21.952], [8.24, 1.42, 18.608], [1.457, 5.214, 21.954], [7.925, 3.541, 19.97], [10.683, -0.038, 20.263], [3.855, -0.028, 23.958], [9.429, 1.713, 22.144], [10.678, 3.488, 20.332], [1.418, 6.965, 23.915], [1.413, -0.03, 23.909], [8.371, 8.731, 18.437], [6.655, 5.215, 19.785], [5.866, 9.899, 15.834], [10.545, -0.036, 22.434], [2.639, 5.64, 18.074], [3.48, 6.675, 9.573], [4.315, -0.298, 17.871], [9.404, 3.297, 12.736], [3.233, 8.888, 16.162], [8.522, 10.125, 15.948], [10.851, 2.094, 18.11], [5.499, 4.3, 13.196], [9.838, -0.039, 17.745], [1.214, 7.064, 15.616], [3.982, 3.53, 17.482], [3.95, -0.072, 14.351], [2.633, 3.327, 19.514], [10.503, 9.469, 13.943], [6.125, 1.47, 13.778], [0.091, 2.654, 15.185], [6.843, 1.581, 15.976], [0.513, 6.974, 20.23]]}, "run_times": ["melt and quench of 2 cells with the learned potential PET-MAD, 64 runs (162 atoms): 4,202 to 8,250 s each on 4 vCPUs (AMD EPYC).", "r²SCAN relaxation, 127 runs (162 atoms): 141 to 1,299 s each on 16 vCPUs (AMD EPYC, Intel Xeon).", "HSE06 single point, 4 runs (162 atoms): 503 to 770 s each on 16 vCPUs (AMD EPYC, Intel Xeon)."]}